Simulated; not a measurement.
{"formula": "CuAl3Se5", "space_group": "P1", "property": "relaxed structure and formation energy", "method": {"name": "r²SCAN", "program": "dft", "known_error": "On compounds other than oxides and halides in our tests, it missed measured formation enthalpies by 0.06 eV per atom and volumes by 1.6% on average. Its competing phases and elements may have used one too. Put on one zero, their energies agreed within 0.13 meV per atom in nine of ten, but about one magnetic run in fifty ended in another state."}, "notes": ["A learned potential took the relaxation's first steps, and DFT finished it. No distortion of lower symmetry was looked for, except any that an order of spins or orbitals brings, so the crystal may be unstable against one.", "The hull is built from a list of measured and predicted phases of these elements, in the same method. Most of those were relaxed by a learned potential and then loosely by DFT, which in a few left the potential's cell as it was.", "In our tests the cohesive energies of 22 transition metals missed by 0.4 eV per atom on average, and a compound carries its elements' errors in proportion.", "A label such as Al1 counts that element's sites, in the structure's order.", "The formation energy is relative to fcc Cu, fcc Al and trigonal Se.", "Our list of phases has no other structure of this formula, so none was compared.", "r²SCAN puts Cu's and Ag's filled d levels too high, so such a compound's gap is typically 0.6 to 1.1 eV too narrow, and can close."], "structure": {"cell": {"a": 5.534, "b": 6.728, "c": 6.799, "alpha": 79.7, "beta": 65.99, "gamma": 65.78}, "sites": [["Cu", "1a", 0, 0, 0], ["Al", "1a", 0.2342, 0.2025, 0.4084], ["Al", "1a", 0.6225, 0.5901, 0.1995], ["Al", "1a", 0.7956, 0.8021, 0.6193], ["Se", "1a", 0.1613, 0.9018, 0.3084], ["Se", "1a", 0.3631, 0.1087, 0.713], ["Se", "1a", 0.5522, 0.3072, 0.0952], ["Se", "1a", 0.7592, 0.4923, 0.5127], ["Se", "1a", 0.97, 0.6861, 0.9027]], "relaxed_in": "r²SCAN", "before_relaxation": {"source": "a guess, made by putting other elements into another crystal's structure, and relaxing or resizing it with learned potentials", "space_group": "P1", "cell": {"a": 5.539, "b": 6.744, "c": 6.812, "alpha": 79.68, "beta": 66.13, "gamma": 65.78}, "sites": [["Cu", "1a", 0, 0, 0], ["Al", "1a", 0.2316, 0.2057, 0.4061], ["Al", "1a", 0.6206, 0.5918, 0.1972], ["Al", "1a", 0.7928, 0.8051, 0.618], ["Se", "1a", 0.1599, 0.903, 0.3086], ["Se", "1a", 0.3608, 0.1108, 0.711], ["Se", "1a", 0.5518, 0.3081, 0.0939], ["Se", "1a", 0.758, 0.4954, 0.5102], ["Se", "1a", 0.9667, 0.6889, 0.9019]]}}, "values": {"formation_energy_eV_per_atom": -0.892, "energy_above_hull_meV_per_atom": 2, "cohesive_energy_eV_per_atom": 3.93, "band_gap_eV": 2.16, "gap_is_direct": true, "least_direct_gap_eV": 2.16, "density_g_per_cm3": 4.25, "volume_Å3_per_atom": 23.43, "magnetic_order": "none", "dimensions_of_bonding": 3, "is_polar": true, "nearest_neighbours_Å": {"Al–Se": 2.36, "Cu–Se": 2.41}, "neighbours": {"Cu": "4 Se (2 at 2.41, 1 at 2.43 and 1 at 2.48 Å) [CuSe₄ tetrahedron, angles 105 to 113°]", "Al1, Al2 and Al3": "4 Se at 2.36 to 2.48 Å [AlSe₄ tetrahedron, angles 103 to 117°]", "Se1": "3 Al (2 at 2.47 and 1 at 2.48 Å) and 1 Cu at 2.48 Å", "Se2, Se3 and Se5": "2 Al at 2.36 to 2.37 Å and 1 Cu at 2.41 to 2.43 Å", "Se4": "3 Al (1 at 2.43, 1 at 2.44 and 1 at 2.45 Å)"}, "shortest_distances_of_other_pairs_Å": {"Al–Al": 3.77, "Cu–Al": 3.82}, "lowest_mixture_of_other_formulas": [{"formula": "CuAl5Se8", "space_group": "C2", "share_of_atoms": 0.778, "formation_energy_eV_per_atom": -0.935, "structure_is_by_analogy": true}, {"formula": "CuAlSe2", "space_group": "I-42d", "share_of_atoms": 0.222, "formation_energy_eV_per_atom": -0.753, "structure_is_from": "the Materials Project"}], "energy_above_that_mixture_meV_per_atom": 2}, "notes_on_the_results": {"notes": ["Through its 4 Se, Cu shares corners with 9 Al. Through its 4 Se, each Al shares corners with 3 Cu and 6 Al (Al–Se–Al 106 to 111°).", "The relaxed crystal is itself among the listed phases, one built by analogy with a form of CuIn₃Se₅.", "No moments survive from a start with parallel spins.", "The band gap is direct, at Γ."]}, "run_times": {"relaxation_and_ground_state": ["The learned potential PET-MAD, first guess at the structure, which DFT may not use (9 atoms): 13 s on 4 vCPUs (Intel Xeon).", "r²SCAN single point (9 atoms, 48 k-points, spin-polarised): 32 s on 4 vCPUs (AMD EPYC).", "r²SCAN single point (9 atoms, 210 k-points): 15 s on 16 vCPUs (AMD EPYC).", "r²SCAN relaxation (9 atoms, 48 k-points, 4 steps): 6 s on 16 vCPUs (AMD EPYC).", "r²SCAN single point with band energies (9 atoms, 48 k-points, bands at 148 k-points): 14 s on 16 vCPUs (AMD EPYC).", "r²SCAN single point with band energies (9 atoms, 48 k-points, bands at 7 k-points): 15 s on 4 vCPUs (AMD EPYC).", "Together these used 13 vCPU-minutes."]}}